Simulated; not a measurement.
{"formula": "Cu9Ti2O6(B2O5)2(BO3)2", "space_group": "P-1", "property": "a calculation that gave no result", "of": {"calculation": "magnetocrystalline anisotropy", "settings": {"functional": "r2SCAN", "self-consistent": false}}, "method": {"name": "magnetocrystalline anisotropy, for the crystal as relaxed in r²SCAN+U (U = 3 eV on Cu and 1.4 eV on Ti)", "program": "dft"}, "notes": ["The remaining notes are on the crystal's structure and ground state.", "In our tests on ten oxides and oxychlorides of divalent Cu, the gap in r²SCAN with a U missed measured ones by 0.4 eV on average, and was from 1.0 too narrow to 0.4 too wide.", "r²SCAN+U can choose the wrong magnetic order, or give one to a crystal that really has none."], "structure": {"cell": {"a": 7.275, "b": 10.653, "c": 11.453, "alpha": 104.33, "beta": 96.48, "gamma": 90.75}, "sites": [["Cu", "2i", 0.0527, 0.2891, 0.3101], ["Cu", "2i", 0.0822, 0.2636, 0.8658], ["Cu", "2i", 0.1346, 0.9965, 0.389], ["Cu", "2i", 0.1847, 0.8583, 0.9803], ["Cu", "2i", 0.2372, 0.5036, 0.5152], ["Cu", "2i", 0.3357, 0.129, 0.0071], ["Cu", "2i", 0.3835, 0.0014, 0.612], ["Cu", "2i", 0.3722, 0.7343, 0.2068], ["Cu", "2i", 0.4261, 0.7189, 0.7127], ["Ti", "2i", 0.1182, 0.5868, 0.9296], ["Ti", "2i", 0.3863, 0.3978, 0.0473], ["B", "2i", 0.0372, 0.5751, 0.3147], ["B", "2i", 0.0599, 0.9942, 0.7909], ["B", "2i", 0.183, 0.7616, 0.4824], ["B", "2i", 0.3287, 0.244, 0.5337], ["B", "2i", 0.4274, 0.0046, 0.2069], ["B", "2i", 0.492, 0.4352, 0.6973], ["O", "2i", 0.0545, 0.1066, 0.2807], ["O", "2i", 0.0529, 0.1008, 0.7424], ["O", "2i", 0.069, 0.477, 0.3705], ["O", "2i", 0.0712, 0.4413, 0.7916], ["O", "2i", 0.0961, 0.7121, 0.8436], ["O", "2i", 0.1083, 0.6993, 0.3663], ["O", "2i", 0.1207, 0.4178, 0.0169], ["O", "2i", 0.1598, 0.9955, 0.8986], ["O", "2i", 0.1708, 0.7373, 0.0815], ["O", "2i", 0.1908, 0.8932, 0.5066], ["O", "2i", 0.2341, 0.3163, 0.467], ["O", "2i", 0.2419, 0.6926, 0.5645], ["O", "2i", 0.3192, 0.1126, 0.5048], ["O", "2i", 0.3492, 0.993, 0.092], ["O", "2i", 0.3514, 0.2542, 0.9089], ["O", "2i", 0.3673, 0.5501, 0.9566], ["O", "2i", 0.3826, 0.5505, 0.2024], ["O", "2i", 0.4042, 0.9136, 0.2728], ["O", "2i", 0.4198, 0.2786, 0.1407], ["O", "2i", 0.4172, 0.5314, 0.6539], ["O", "2i", 0.4492, 0.8983, 0.7269], ["O", "2i", 0.449, 0.3041, 0.6392]], "relaxed_in": "r²SCAN+U (U = 3 eV on Cu and 1.4 eV on Ti)", "starting_structure": "a measured one from the Crystallography Open Database"}, "ground_state": {"method": "r²SCAN+U", "program": "dft", "energy_above_hull_meV_per_atom": 37, "magnetic_order": "antiferromagnetic"}, "notes_on_the_results": {"notes": ["The anisotropy is not settled, since second variation couldn't be solved, and self-consistent runs alone aren't made for an order of so low a symmetry. The finest k-mesh has 6 points, with a smearing of 0.05 eV."]}, "run_times": {"this_calculation": ["r²SCAN single point with force-theorem magnetic anisotropy, stopped by an error (156 atoms, 6 k-points, spin-polarised): 20 min on 16 vCPUs (AMD EPYC).", "r²SCAN single point (156 atoms, 6 k-points, spin-polarised): 7.0 min on 16 vCPUs (AMD EPYC).", "pymatgen, Ewald sums of magnetic dipoles: 2 s on 4 vCPUs (AMD EPYC).", "Together these used 7.2 vCPU-hours."]}}